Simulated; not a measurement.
{"formula": "K2EuSiSe5", "space_group": "P2_1/c", "property": "relaxed structure and ground state", "method": {"name": "LDA", "program": "dft", "in_general": "The crystal is relaxed with density functional theory in a plane-wave PAW code, using LDA, the local density approximation, with spin. DFT starts from a learned potential's guess (PET-MAD or PET-OMat) where that lies near the starting structure, and from the starting structure too where the guess goes far. A few collinear magnetic orders are tried wherever a moment survives, and the relaxation keeps the starting symmetry unless such an order lowers it. All this is at 0 K, for perfectly ordered crystals, without zero-point energy, spin–orbit coupling, a Hubbard U or long-range dispersion forces.", "caveats": ["Its PAW files were made for PBE, and in tests two programs' LDA formation energies typically differed by 0.01 eV per atom, and by 0.02 in oxides."]}, "caution": "Some of these results are doubtful; see the notes after them.", "structure": {"cell": {"a": 11.409, "b": 9.59, "c": 8.573, "beta": 90.14}, "sites": [["K", "4e", 0.0384, 0.204, 0.0199], ["K", "4e", 0.1969, 0.5458, 0.8641], ["Eu", "4e", 0.487, 0.2289, 0.0986], ["Si", "4e", 0.2528, 0.0147, 0.7984], ["Se", "4e", 0.0721, 0.5113, 0.1961], ["Se", "4e", 0.2534, 0.645, 0.4973], ["Se", "4e", 0.2896, 0.2373, 0.8648], ["Se", "4e", 0.4046, 0.5392, 0.1333], ["Se", "4e", 0.4236, 0.5616, 0.6753]], "relaxed_in": "LDA", "starting_structure": "a measured one from the Crystallography Open Database", "before_relaxation": {"space_group": "P2_1/c", "cell": {"a": 11.669, "b": 9.844, "c": 8.917, "beta": 91.58}, "sites": [["K", "4e", 0.0602, 0.1973, 0.0443], ["K", "4e", 0.1959, 0.5581, 0.8718], ["Eu", "4e", 0.4838, 0.2337, 0.1029], ["Si", "4e", 0.2526, 0.0218, 0.7879], ["Se", "4e", 0.0742, 0.5159, 0.1947], ["Se", "4e", 0.2427, 0.622, 0.4944], ["Se", "4e", 0.2855, 0.2404, 0.8495], ["Se", "4e", 0.3977, 0.5405, 0.139], ["Se", "4e", 0.4063, 0.5638, 0.6556]]}}, "values": {"volume_Å3_per_atom": 26.05, "density_g_per_cm3": 4.63, "formation_energy_eV_per_atom": -1.13, "band_gap_eV": 0.26, "least_direct_gap_eV": 0.28, "magnetic_order": "antiferromagnetic", "net_spin_moment_μB_per_formula_unit": 0.0, "largest_atomic_spin_moment_μB": 6.71}, "measured": ["Measured at 171 K: a = 11.669 Å, b = 9.844 Å, c = 8.917 Å and β = 91.58° (Evenson and Dorhout, Inorganic Chemistry, 2001; COD 4319632). The relaxed volume is 8.4% smaller. In the measured cell, the relaxed fractional coordinates put the farthest atom 0.34 Å from its measured place. One Se atom's nearest Se in the measured crystal lies at 2.43 Å, and in the relaxed one those two lie 2.59 Å apart. Either the calculation or the measurement may be at fault, since published coordinates are often much less sure than the cell."], "notes_on_the_results": {"notes": ["Relaxed K₂EuSiSe₅: space group P2_1/c, 36 atoms in the primitive cell, 26.05 Å³ per atom, 4.63 g/cm³", "Neighbours: K1 has 6 Se at 3.18 to 3.53 Å [2 more Se at 4.15 Å]. K2 has 7 Se at 3.06 to 3.35 Å. Eu has 9 Se at 2.95 to 3.23 Å. Si has 4 Se (2 at 2.25, 1 at 2.29 and 1 at 2.30 Å) [SiSe₄ tetrahedron, angles 103 to 116°]. Se1 has 1 Si at 2.25 Å and 6 K at 3.16 to 3.53 Å. Se2 has 1 Si at 2.29 Å, 1 Se at 2.59 Å (Si–Se–Se 103°), 1 Eu at 3.18 Å and 3 K (1 at 3.24, 1 at 3.35 and 1 at 3.38 Å). Se3 has 1 Si at 2.25 Å, 2 Eu at 3.01 and 3.23 Å and 2 K at 3.14 and 3.18 Å. Se4 has 1 Si at 2.30 Å, 1 Se at 2.73 Å (Si–Se–Se 95°), 3 Eu (1 at 3.14, 1 at 3.18 and 1 at 3.23 Å) and 1 K at 3.30 Å. Se5 has 2 Se at 2.59 and 2.73 Å, 3 Eu (1 at 2.95, 1 at 2.97 and 1 at 3.02 Å) and 1 K at 3.06 Å. The shortest K–Si distance is 3.59 Å, K–K 3.74 Å and Eu–Si 3.88 Å.", "DFT ends in this structure both from the starting structure and from a learned potential's guess.", "Formation energy: −1.130 eV per atom, from bcc K (space group Im-3m), bcc Eu (space group Im-3m, antiferromagnetic in LDA), Si (space group Fd-3m) and trigonal Se (space group P3_121).", "Magnetism: undecided, since the lowest states are too close to rank with confidence. One has a net moment of 3.5 μB per formula unit, and the results here are for another, which is antiferromagnetic, with no net moment. Spins are parallel out to 4.31 Å, and opposed in all of the Eu–Eu pairs at 4.71 Å and in all at 5.46 Å. The spins form alternating (010) layers, 4.8 Å apart. The moments within atomic spheres, whose radii are about 0.4 of each atom's shortest bond and so grow with it, are Eu ±6.71 μB.", "This is the lowest state found from 13 collinear starts. On the structure relaxed from parallel spins, rougher runs with fewer k-points give the states these energies in meV per Eu, by the share of Eu–Eu pairs that are opposed: this order (none at 4.31 Å, all at 4.71 Å, all at 5.46 Å and none at 11.41 Å), −3.3; none at 4.31 Å, all at 4.71 Å, all at 5.46 Å and all at 11.41 Å, −3.3; all at 4.31 Å, all at 4.71 Å, none at 5.46 Å and none at 11.41 Å, −3.3; all at 4.31 Å, all at 4.71 Å, none at 5.46 Å and all at 11.41 Å, −3.3; parallel, 0. With the full k-points, and relaxed only where that promised a gain, this state lies 3.3 meV per Eu below parallel spins. Relaxing this order promised next to no gain, so its structure is the one to which the parallel start relaxed. The gap depends on the order: in LDA and on the same k-points, the other state, with a net moment of 3.5 μB per formula unit, has a gap that is 0.05 eV narrower. The list leaves out further states, from −3.0 up.", "Band gap (LDA): 0.26 eV, indirect, from the zone-boundary point k = (0.5, 0.5, 0) to a point near k = (0.27, 0, 0.27). The least direct gap is 0.28 eV, at a point near k = (0.27, 0, 0.27). But LDA puts europium's filled 4f states too high, so the real gap may be much wider. Here k is in the reciprocal axes of the conventional cell."], "on_the_method": {"caveats": ["The least direct gap is 0.28 eV, at a point near k = (0.27, 0, 0.27). But LDA puts europium's filled 4f states too high, so the real gap may be much wider."]}}, "run_times": {"this_calculation": ["The learned potential PET-OMat, first guess at the structure, which DFT may not use (36 atoms): 8 s on 4 vCPUs (Intel Xeon).", "LDA single point, 21 runs (spin-polarised): from 15 s (36 atoms, 18 k-points, light settings) to 3.2 min (36 atoms, 54 k-points) on 16 vCPUs, summing to 17 min.", "LDA relaxation, 2 runs (36 atoms, spin-polarised): 55 s (12 k-points, 9 steps) and 87 s (24 k-points, 10 steps) on 16 vCPUs (AMD EPYC).", "LDA single point with band energies, 3 runs (36 atoms, 54 k-points, spin-polarised): from 4.1 min (bands at 80 k-points) to 7.2 min (bands at 22 k-points) on 16 vCPUs, summing to 18 min.", "Together these used 9.9 vCPU-hours."]}}